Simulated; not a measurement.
{"formula": "CaLaCoFeO6", "space_group": "Pc", "property": "orbital make-up of the electronic states", "method": {"name": "r²SCAN+U (U = 2.3 eV on Co and 2.5 eV on Fe), with Löwdin's projections of the states", "program": "our DFT code", "known_error": "In our tests on eleven compounds of Cr to Ni, VASP's U, which acts on other orbitals than our DFT code's, gave the d states 1 to 9 points more of the valence edge, in one made the lowest empty state another band's, and moved the d states' centre up by up to 0.4 eV and the anion's p down by up to 0.6 in the five where those were compared, while another choice of orbitals often changes a share by 10 to 60% of itself."}, "notes": ["Our DFT code projects the states on free atoms' orbitals, made orthogonal by Löwdin's method, and our own script averages over energy, so counts and shares are approximate.", "A shell's centre is the mean energy of the middle 80% of its filled states, over all its element's atoms, and its marks are the means around their 10% and 90% points. Its count includes its share of the bonds, so a formally empty shell has one too.", "What a shell has below the lowest energy that is counted, as in the 2s bands of N, O and F, is left out, so its count can be short.", "Energies are from the valence-band top, and states are counted down to −12 eV. A shell may have gaps between its marks, so its centre is a mean and needn't be a level. Weight in a distant band can pull a mark far out, and the centre too.", "The U lowers the filled states of the shell that it acts on and raises the empty ones, so these figures depend on its size.", "The shares of the highest filled and the lowest empty state are means over any states that are degenerate with them. Those within 0.3 eV can differ, since a flatter band nearby can outweigh that state.", "The rest of the states lies in shells that aren't named, such as most elements' outer s, or in no orbital, as between the atoms. Most metals' empty p shells aren't projected on, so their neighbours' counts and shares take in part of that weight.", "The empty d shell of Ca is projected on for the shares, and not for the counts.", "The d shells of Ca and La are wide enough to take in part of the neighbours' states, so their weight in the filled states can be too high.", "The f shell of La is empty in the free atom, so its count is mixed in from other states, and its weight in the filled states depends much on the projection.", "The remaining notes are on the crystal's structure and ground state.", "In our tests on oxides, the gap in r²SCAN with a U missed measured ones by 0.5 eV on average, and was about as often too wide as too narrow.", "r²SCAN+U can choose the wrong magnetic order, or give one to a crystal that really has none."], "caution": "The crystal's structure or ground state is in some doubt; see the notes after the results.", "values": {"filled_shells": {"La 5d": {"electrons_per_atom": 1.2, "centre_eV": -3.26, "lower_mark_eV": -5.6, "upper_mark_eV": -1.4}, "La 4f": {"electrons_per_atom": 0.2, "centre_eV": -2.26, "lower_mark_eV": -4.9, "upper_mark_eV": -1.0}, "Co 3d": {"electrons_per_atom": 6.9, "centre_eV": -3.96, "lower_mark_eV": -6.0, "upper_mark_eV": -1.1}, "Fe 3d": {"electrons_per_atom": 5.6, "centre_eV": -6.01, "lower_mark_eV": -7.2, "upper_mark_eV": -2.2}, "O 2p": {"electrons_per_atom": 5.0, "centre_eV": -2.8, "lower_mark_eV": -5.6, "upper_mark_eV": -1.0}}, "shares_within_0.3_eV_of_the_valence_band_top_percent": {"O 2p": 78, "Fe 3d": 16, "Co 3d": 2, "La 5d": 1, "the rest": 3}, "shares_within_0.3_eV_of_the_conduction_band_bottom_percent": {"O 2p": 51, "Co 3d": 37, "Fe 3d": 2, "the rest": 8}, "shares_of_the_highest_filled_state_percent": {"O 2p": 79, "Fe 3d": 18, "the rest": 3}, "shares_of_the_lowest_empty_state_percent": {"O 2p": 47, "Co 3d": 40, "Fe 3d": 2, "the rest": 10}, "other_spins_edge_below_the_valence_band_top_eV": 0.55, "other_spins_edge_above_the_conduction_band_bottom_eV": 0.47, "top_and_bottom_have_opposite_spins": false}, "structure": {"cell": {"a": 5.405, "b": 5.401, "c": 9.337, "beta": 125.3}, "sites": [["Ca", "2a", 0, 0.2177, 0], ["La", "2a", 0.4889, 0.2695, 0.4996], ["Co", "2a", 0.2425, 0.2502, 0.7498], ["Fe", "2a", 0.7419, 0.2511, 0.249], ["O", "2a", 0.052, 0.0218, 0.2802], ["O", "2a", 0.4198, 0.4724, 0.2135], ["O", "2a", 0.482, 0.028, 0.7188], ["O", "2a", 0.5573, 0.2579, -0.0048], ["O", "2a", 0.9389, 0.2381, 0.5037], ["O", "2a", 1.0023, 0.4648, 0.7863]], "relaxed_in": "r²SCAN+U (U = 2.3 eV on Co and 2.5 eV on Fe)", "starting_structure": "a calculated one from the Materials Project"}, "ground_state": {"method": "r²SCAN+U", "program": "our DFT code", "energy_above_hull_meV_per_atom": 19, "magnetic_order": "ferromagnetic"}, "notes_on_the_results": {"notes": ["The remaining notes are on the crystal's structure and ground state.", "The electrons with a U may settle in several states, and this is the lowest that a search found in this cell."]}, "run_times": {"this_property": ["Our DFT code, r²SCAN+U single point with density of states, 2 runs (20 atoms, 144 k-points, 800-point k-mesh for the density of states, spin-polarised): 3.4 to 4.1 min each on 16 vCPUs (AMD EPYC).", "Of these, the runs added for the analysis of the shells (methods run: r²SCAN+U) used 66 vCPU-minutes.", "Of these, the runs added for the analysis of the band edges (methods run: r²SCAN+U) used 54 vCPU-minutes.", "A calculation may also rest on runs that weren't added for it."]}}